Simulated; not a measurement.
{"formula": "Na2Bi(AsO4)(CO3)", "space_group": "P2_1/m", "property": "Bader charges", "method": {"name": "r²SCAN, with Bader's analysis of the density", "program": "our DFT code", "known_error": "In our tests on over 100 crystals, our DFT code's and VASP's mean charges of an element differed by 0.01 e in the median, and by about 0.3 e at most, in perchlorates, where our DFT code's match a calculation with all the electrons."}, "notes": ["Sites are numbered by element in the order of the structure's list, and are given only where an element's atoms differ by 0.05 e or more.", "A Bader charge is not an oxidation state: in a salt it's usually smaller, and in an alloy it also counts how the atoms share the space.", "Our own script averages the atoms' charges, and gives any maximum of the density on a bond between two like atoms of a non-metal or metalloid to those atoms.", "The values leave out spin–orbit coupling.", "The remaining notes are on the crystal's structure and ground state.", "With spin–orbit coupling a gap in r²SCAN is usually too narrow, so it needn't be nearer the real one than the gap without."], "values": {"mean_charges_e": {"Na": 0.91, "Bi": 2.0, "C": 2.34, "As": 2.79, "O": -1.28}, "charges_of_unlike_sites_e": {"O1": -1.26, "O2": -1.34, "O3": -1.28, "O4": -1.29, "O5": -1.26, "O6": -1.26}, "mean_basin_volumes_Å3": {"Na": 9.2, "Bi": 19.3, "C": 3.5, "As": 8.0, "O": 17.2}}, "structure": {"cell": {"a": 5.38, "b": 7.096, "c": 9.473, "beta": 90.98}, "sites": [["Na", "4f", 0.2529, 0.0093, 0.2051], ["Bi", "2e", 0.1971, 0.25, 0.6202], ["C", "2e", 0.2478, 0.25, 0.9088], ["As", "2e", 0.7282, 0.25, 0.3934], ["O", "2e", 0.0342, 0.25, 0.8383], ["O", "2e", 0.2591, 0.25, 0.0398], ["O", "2e", 0.4236, 0.25, 0.3578], ["O", "2e", 0.4443, 0.25, 0.829], ["O", "2e", 0.7733, 0.25, 0.574], ["O", "4f", 0.1237, 0.5601, 0.6723]], "relaxed_in": "r²SCAN", "starting_structure": "a calculated one from the Materials Project"}, "ground_state": {"method": "r²SCAN", "program": "our DFT code", "energy_above_hull_meV_per_atom": 15, "magnetic_order": "none"}, "notes_on_the_results": {"notes": ["The basins leave out 6% of the cell, where the density is under 0.001 electrons per bohr³.", "The remaining notes are on the crystal's structure and ground state.", "Without spin–orbit coupling, a wide gap in r²SCAN of an oxide of Bi is typically within about 10% of the measured edge of absorption."]}, "run_times": {"this_property": ["Our DFT code, r²SCAN single point with Bader charges (24 atoms, 120 k-points): 14 s on 16 vCPUs (Intel Xeon)."]}}